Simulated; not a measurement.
{"formula": "Ca2(C2O4)Cl2·2H2O", "space_group": "C2/m", "property": "point defect", "of": {"defect": "N on O's site", "site": ["O", "8j", 0.1108, 0.3178, 0.9916]}, "method": {"name": "r²SCAN supercell at one k-point, searched from several starting structures in PBEsol, corrected for its size, and set against HSE06's band edges", "program": "VASP 6.6.1, with our DFT code for the band edges and the permittivity, and pydefect 0.10.1 for the correction", "known_error": "Twenty-four acceptors' levels were 0.26 eV from measured ones on average, and mostly too deep; formation energies were 0.5 eV off for Schottky and Frenkel pairs, nearly all in halides, and a like calculation of neutral oxygen vacancies was 0.8 eV off."}, "notes": ["The remaining notes are on the crystal's structure and ground state.", "The gap in r²SCAN is typically 20 to 30% too narrow, by our tests."], "caution": "Some of these results are doubtful; see the notes after them.", "values": {"host_band_gap_eV": 5.26, "stable_charges": [1, 0, -1], "transition_levels": [{"charges": "+1/0", "above_valence_band_eV": 2.8, "below_conduction_band_eV": 2.45}, {"charges": "0/-1", "above_valence_band_eV": 3.21, "below_conduction_band_eV": 2.05}], "formation_energy_with_fermi_level_at_valence_band_top_eV": {"+1": 0.43, "0": 3.23, "-1": 6.44}, "formation_energy_with_fermi_level_in_mid_gap_eV": 3.06, "growth_for_these_energies": {"chemical_potentials_from_elements_at_0_K_eV": {"N": -1.03, "O": -2.05}, "in_equilibrium_with": ["elemental C", "N₂ gas at 1000 K and 1 bar", "solid CO₂ from the Materials Project", "solid CaCO₃ from the Materials Project", "solid CaCl₂·4H₂O from the Materials Project", "solid CaCl₂·2H₂O (structure by analogy)"]}, "unpaired_electrons": {"+1": 0, "0": 1, "-1": 0}, "capture_of_a_carrier": {"charge_before": -1, "captures": "hole", "zero_phonon_line_eV": 3.21, "relaxation_energy_eV": 1.05, "mean_phonon_energy_meV": 90, "huang_rhys_factor": 11.7, "classical_barrier_to_nonradiative_capture_eV": 1.1, "emission_peak_if_radiative_eV": 2.16, "emission_width_at_300_K_eV": 0.75}}, "structure": {"cell": {"a": 9.779, "b": 7.346, "c": 6.931, "beta": 130.84}, "sites": [["Ca", "4i", 0.1364, 0, 0.8866], ["H", "8j", 0.0903, 0.2722, 0.5282], ["C", "4g", 0, 0.3942, 0], ["O", "4h", 0, 0.1895, 0.5], ["O", "8j", 0.1108, 0.3178, 0.9916], ["Cl", "4i", 0.2362, 0, 0.3784]], "relaxed_in": "r²SCAN", "starting_structure": "a measured one from the Crystallography Open Database"}, "ground_state": {"method": "r²SCAN", "program": "our DFT code", "energy_above_hull_meV_per_atom": 2, "magnetic_order": "none"}, "notes_on_the_results": {"notes": ["Charges from +1 to −1 were calculated, in a supercell of 64 atoms whose images lie 9.8 Å apart. There, at one mean-value k-point, away from Γ, VASP relaxed ten defect structures with PBEsol, and then, with r²SCAN, the best at each charge that the defect held. A relaxation stops, often at its first step in the second functional, once it is predicted to gain under 4 meV more in the first or 8 meV in the second, and that gain is counted. One that runs out of steps may have up to 50 meV left. The size correction (after Kumagai and Oba) uses a static permittivity of 5.9 to 6.7 by axis. Of two sites it is on the one that is lowest at a charge of −1, by 0.00 eV in PBEsol. Its other charges were started only there, and on another site its levels may differ.", "Aligned by the mean electrostatic potential, HSE06's valence-band top lies 0.71 eV below r²SCAN's, and its conduction-band bottom 0.50 eV above r²SCAN's, whose gap is 4.06 eV with the supercell's settings. Unless it is said below, a deep level stays put while those edges move, so its depth changes by that edge's shift.", "At a charge of −1, it has 1 C at 1.27 Å, where O had 1 C at 1.26 Å. At a charge of 0, with one unpaired electron and 73% of the atoms' spin on one N, it has 1 C at 1.28 Å, where O had 1 C at 1.26 Å. At a charge of +1, it has 1 C at 1.18 Å, where O had 1 C at 1.26 Å.", "By these energies the crystal can't form from Cl₂, H₂ and O₂ at 1000 K and 1 bar (−1.20 eV for Cl, −0.71 eV for H and −1.10 eV for O), so, of the growths that its competing phases allow, the one that needs the least of those gases is taken, whether or not it is the best. These energies put the crystal 2 meV per atom above its competing phases of other formulas, which is within the functional's error, so it is taken as level with them, which narrows the chemical potentials' range or fixes them.", "At a charge of −1 the defect can capture a hole from the valence-band top, which frees 3.21 eV. The atoms then move, by 2.4 amu^½ Å in mass-weighted distance, and give 1.05 eV to phonons, so the emission peaks at 2.16 eV. Of that relaxation, 0.44 eV is the correction for the cell's size, mostly for the ions' polarisation beyond it. The motion and its forces are only those within the cell. By the forces that set off that motion, the phonons' mean energy is 90 meV, and so the Huang–Rhys factor is 12. That makes the band 0.72 eV wide at half its height in the cold, and 0.75 eV at 300 K. The two states' parabolas cross 1.1 eV up, which is the classical barrier to capture without light. Any error in HSE06's gap passes into these energies. Stiff modes rule the phonons' mean energy, so the Huang–Rhys factor is a lower bound. The hole is taken from its band's edge, though by this method it first traps itself in this crystal, by 1.21 eV, which would lower the zero-phonon line by as much. In our tests in GaN, this method's emission peaks were 0.15 to 0.9 eV too low.", "Only the nearest neighbours are listed, so longer bonds may be left out. HSE06 often makes so wide a gap too narrow, by a few tenths of an eV or, in the widest, by over 2 eV, so levels may lie further from one edge or both than is given, and one just inside the true gap may be missed. The edges' error also passes into the formation energies of charged states, and of those with a shallow or localised carrier."]}, "run_times": {"this_property": ["Our DFT code, r²SCAN single point (16 atoms, 45 k-points): 8 s on 4 vCPUs (AMD EPYC).", "Our DFT code, HSE06 single point with band energies (16 atoms, 3×3×3 k-mesh, bands at 5 k-points): 40 s on 16 vCPUs (AMD EPYC).", "Our DFT code, r²SCAN single point with band energies (16 atoms, 100 k-points, bands at 4 k-points): 12 s on 4 vCPUs (AMD EPYC).", "Our DFT code, r²SCAN DFPT Γ-point phonons, permittivity and Born charges with their ground state (16 atoms, 45 k-points, further k-points of its own for the field's response): 18 s on 16 vCPUs (AMD EPYC).", "pydefect, finite-size charge corrections, 10 runs: 2 to 4 s each on 4 vCPUs, summing to 22 s.", "Its runs, timed or not, include those on the perfect crystal, and any on an element, but not those behind its hull of competing phases."]}}